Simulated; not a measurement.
{"formula": "Li2MnSnS4", "space_group": "Pc", "property": "phonon spectrum", "method": {"name": "harmonic phonons by finite displacements in r²SCAN", "program": "The DFT code for the forces and phonopy 4.13 for the dynamical matrices, with our own scripts for the force constants, their interpolation and the sums", "known_error": "In our tests of r²SCAN on magnetic insulators, mostly with a U, the highest optical frequency at Γ, without any longitudinal shift, was typically 1% from the measured one and at worst 35% (17 crystals), and the entropy, which lacks the spins' part, up to 22% too low (4). Those tests had phonopy's usual interpolation, and not this one, which hasn't been tested against measurement. It's least sure for the softest sound waves, which it can make too stiff or too soft, and so for the displacements, above all in layers, chains or molecules."}, "notes": ["The force constants are from frozen waves at 8 distinct wavevectors, on a superlattice that is at least 12 Å across.", "The LO–TO splitting is from Born charges and ε∞ found by perturbation theory with PBEsol+U, on the crystal as relaxed in PBEsol+U, with a U of 3.9 eV on Mn, so the longitudinal modes and the highest frequency are less sure than the rest.", "The optical frequencies at Γ are without the shift of the longitudinal modes.", "The sums over the modes are given whether or not the crystal survives to each temperature, and leave out anharmonicity, thermal expansion and the spins' part.", "An instability between the calculated wavevectors could be missed, as could a weak one to a uniform strain.", "The Debye temperature is that of a Debye spectrum with the same mean frequency, and can lie far from the usual one, which rests on the sound waves.", "Wavevectors q are in the reciprocal axes of the conventional cell.", "The values leave out spin–orbit coupling.", "The remaining notes are on the crystal's structure and ground state.", "r²SCAN can choose the wrong magnetic order, or give one to a crystal that really has none."], "caution": "The crystal's structure or ground state is in some doubt; see the notes after the results.", "values": {"has_imaginary_modes": false, "highest_frequency_cm-1": 407, "optical_frequencies_at_gamma_cm-1": [62, 64, 70, 77, 98, 104, 104, 116, 120, 122, 133, 139, 140, 148, 158, 170, 189, 234, 239, 258, 266, 270, 279, 280, 290, 318, 322, 324, 330, 332, 332, 334, 340, 343, 344, 345, 345, 346, 347, 348, 356, 357, 360, 366, 381], "highest_longitudinal_frequency_at_gamma_cm-1": 407, "frequencies_at_zone_boundary_cm-1": {"q = (0, 1/2, 0)": [45, 48, 54, 55, 62, 68, 91, 94, 96, 100, 105, 113, 119, 126, 138, 140, 147, 152, 176, 179, 233, 241, 265, 267, 276, 276, 285, 289, 319, 320, 322, 328, 333, 333, 337, 339, 341, 343, 345, 345, 349, 349, 354, 354, 363, 371, 390, 400], "q = (0, 0, 1/2)": [46, 46, 48, 48, 71, 71, 95, 95, 111, 111, 114, 114, 129, 129, 144, 144, 154, 154, 171, 171, 228, 228, 264, 264, 271, 271, 290, 290, 318, 318, 328, 328, 332, 332, 340, 340, 344, 344, 347, 347, 348, 348, 354, 354, 357, 357, 401, 401], "q = (1/2, 0, 1/2)": [49, 49, 50, 50, 75, 75, 84, 84, 91, 91, 94, 94, 125, 125, 131, 131, 147, 147, 193, 193, 239, 239, 270, 270, 278, 278, 285, 285, 320, 320, 327, 327, 338, 338, 341, 341, 343, 343, 346, 346, 349, 349, 359, 359, 369, 369, 389, 389], "q = (0, 1/2, 1/2)": [56, 56, 57, 57, 78, 78, 92, 92, 99, 99, 115, 115, 132, 132, 142, 142, 149, 149, 167, 167, 228, 228, 268, 268, 272, 272, 290, 290, 315, 315, 328, 328, 332, 332, 337, 337, 341, 341, 344, 344, 348, 348, 359, 359, 367, 367, 396, 396], "q = (1/2, 0, 0)": [58, 58, 64, 64, 74, 75, 83, 84, 95, 100, 102, 106, 114, 128, 131, 143, 147, 155, 181, 182, 230, 231, 269, 271, 273, 277, 286, 291, 315, 318, 325, 329, 338, 338, 341, 343, 344, 345, 346, 349, 350, 353, 354, 357, 359, 372, 393, 398], "q = (1/2, 1/2, 1/2)": [63, 63, 68, 68, 77, 77, 81, 81, 92, 92, 99, 99, 108, 108, 118, 118, 160, 160, 174, 174, 250, 250, 267, 267, 279, 279, 285, 285, 320, 320, 324, 324, 337, 337, 340, 340, 342, 342, 349, 349, 352, 352, 365, 365, 377, 377, 384, 384], "q = (1/2, 1/2, 0)": [69, 69, 71, 72, 74, 77, 82, 85, 92, 96, 106, 110, 111, 117, 126, 133, 157, 166, 168, 168, 233, 234, 261, 266, 279, 281, 287, 293, 314, 315, 329, 330, 334, 335, 340, 341, 343, 343, 348, 348, 352, 356, 362, 363, 374, 378, 385, 387]}, "dispersion_cm-1": {"(ζ, 0, 0)": {"ζ = 0": [0, 0, 0, 62, 64, 70, 77, 98, 104, 105, 116, 120, 122, 133, 140, 141, 148, 158, 170, 189, 234, 239, 258, 266, 271, 280, 284, 290, 320, 322, 324, 331, 332, 333, 335, 343, 344, 344, 345, 346, 347, 348, 356, 357, 360, 364, 381, 400], "ζ = 1/4*": [36, 43, 60, 62, 65, 72, 85, 95, 99, 103, 105, 109, 117, 119, 135, 140, 146, 162, 178, 189, 233, 237, 261, 267, 275, 277, 285, 292, 318, 320, 327, 330, 335, 336, 340, 341, 343, 344, 344, 348, 349, 349, 356, 356, 362, 367, 389, 397], "ζ = 1/2": [58, 58, 64, 64, 74, 75, 83, 84, 95, 100, 102, 106, 114, 128, 131, 143, 147, 155, 181, 182, 230, 231, 269, 271, 273, 277, 286, 291, 315, 318, 325, 329, 338, 338, 341, 343, 344, 345, 346, 349, 350, 353, 354, 357, 359, 372, 393, 398]}, "(0, ζ, 0)": {"ζ = 0": [0, 0, 0, 62, 64, 70, 77, 98, 104, 104, 116, 121, 122, 133, 139, 143, 148, 158, 170, 189, 234, 239, 259, 265, 270, 279, 283, 294, 318, 322, 325, 330, 332, 333, 334, 340, 343, 344, 345, 345, 347, 347, 355, 356, 357, 366, 381, 403], "ζ = 1/4*": [28, 28, 53, 61, 67, 73, 75, 95, 98, 104, 112, 113, 120, 123, 136, 144, 150, 157, 174, 185, 233, 240, 261, 268, 271, 278, 283, 292, 319, 321, 323, 329, 332, 334, 335, 341, 341, 344, 345, 346, 346, 349, 353, 353, 362, 369, 384, 402], "ζ = 1/2": [45, 48, 54, 55, 62, 68, 91, 94, 96, 100, 105, 113, 119, 126, 138, 140, 147, 152, 176, 179, 233, 241, 265, 267, 276, 276, 285, 289, 319, 320, 322, 328, 333, 333, 337, 339, 341, 343, 345, 345, 349, 349, 354, 354, 363, 371, 390, 400]}, "(0, 0, ζ)": {"ζ = 0": [0, 0, 0, 62, 64, 70, 77, 98, 104, 105, 116, 120, 123, 133, 139, 140, 149, 158, 170, 189, 234, 239, 258, 267, 272, 280, 281, 290, 322, 322, 324, 330, 332, 333, 335, 343, 344, 345, 345, 346, 347, 348, 354, 356, 357, 360, 381, 407], "ζ = 1/4*": [25, 25, 43, 61, 64, 71, 87, 94, 106, 109, 114, 119, 126, 129, 139, 148, 150, 154, 168, 183, 231, 234, 260, 266, 271, 277, 285, 291, 319, 320, 327, 329, 332, 333, 337, 342, 344, 344, 346, 347, 348, 348, 353, 355, 357, 359, 389, 406], "ζ = 1/2": [46, 46, 48, 48, 71, 71, 95, 95, 111, 111, 114, 114, 129, 129, 144, 144, 154, 154, 171, 171, 228, 228, 264, 264, 271, 271, 290, 290, 318, 318, 328, 328, 332, 332, 340, 340, 344, 344, 347, 347, 348, 348, 354, 354, 357, 357, 401, 401]}}, "density_of_states": {"bin_width_cm-1": 25, "percent_of_modes": [0, 2, 9, 9, 9, 6, 4, 2, 0, 4, 6, 7, 5, 23, 10, 4, 0]}, "mean_frequency_cm-1": 233, "mean_frequency_by_element_cm-1": {"Li": 320, "Mn": 161, "Sn": 145, "S": 231}, "debye_temperature_of_the_mean_frequency_K": 448, "widest_gap_cm-1": 32, "branch_groups": [{"branches": 20, "range_cm-1": [0, 195], "kinetic_energy_percent": {"S": 51, "Sn": 23, "Mn": 19}}, {"branches": 2, "range_cm-1": [227, 251], "kinetic_energy_percent": {"S": 86}}, {"branches": 6, "range_cm-1": [258, 294], "kinetic_energy_percent": {"S": 60, "Mn": 32}}, {"branches": 20, "range_cm-1": [314, 407], "kinetic_energy_percent": {"Li": 51, "S": 42}}], "zero_point_energy_meV_per_atom": 43.4, "vibrational_free_energy_meV_per_atom": {"50 K": 43, "100 K": 40, "200 K": 25, "298 K": 1, "600 K": -115, "1000 K": -326}, "vibrational_entropy_J_per_K_mol_atoms": {"50 K": 3.0, "100 K": 8.8, "200 K": 19.6, "298 K": 27.9, "600 K": 44.2, "1000 K": 56.7}, "isochoric_heat_capacity_J_per_K_mol_atoms": {"50 K": 5.5, "100 K": 11.7, "200 K": 19.3, "298 K": 22.0, "600 K": 24.2, "1000 K": 24.7}, "isochoric_specific_heat_at_298_K_J_per_g_K": 0.558, "mean_on_site_force_constant_N_per_m": {"Li": 44, "Mn": 112, "Sn": 238, "S": 122}, "rms_displacement_along_one_axis_at_298_K_Å": {"Li": 0.149, "Mn": 0.122, "Sn": 0.107, "S": 0.118}, "rms_displacement_along_one_axis_at_0_K_Å": {"Li": 0.094, "Mn": 0.052, "Sn": 0.04, "S": 0.057}, "rms_displacement_by_axis_at_298_K_Å": {"Li": {"a": 0.152, "b": 0.148, "c": 0.148}, "Mn": {"a": 0.124, "b": 0.119, "c": 0.125}, "Sn": {"a": 0.105, "b": 0.105, "c": 0.108}, "S": {"a": 0.117, "b": 0.119, "c": 0.118}}}, "structure": {"cell": {"a": 6.451, "b": 6.847, "c": 10.274, "beta": 128.74}, "sites": [["Li", "2a", 0, 0.1607, 0], ["Li", "2a", 0.2514, 0.332, 0.7531], ["Mn", "2a", 0.7458, 0.3294, 0.2491], ["Sn", "2a", 0.4971, 0.1702, 0.5012], ["S", "2a", 0.1221, 0.1771, 0.4997], ["S", "2a", 0.3752, 0.3303, 0.2537], ["S", "2a", 0.6216, 0.1611, 1.0027], ["S", "2a", 0.8648, 0.3363, 0.7467]], "relaxed_in": "r²SCAN", "starting_structure": "a calculated one from the Materials Project"}, "ground_state": {"method": "r²SCAN", "program": "dft", "energy_above_hull_meV_per_atom": 0, "magnetic_order": "antiferromagnetic"}, "notes_on_the_results": {"notes": ["For the interpolation, each force constant, apart from the dipoles' part, which is summed by Ewald's method, is shared among its pair's periodic images, with weights that fall as the seventh power of their distance, and the shares are then adjusted to meet Born and Huang's conditions of rotational invariance and zero stress. That leaves the modes at the superlattice's own wavevectors as they were calculated.", "The zone's boundary is listed only where a wave doubles the cell. The softest mode there has 47% of its kinetic energy on Sn, 36% on S and 13% on Mn.", "The forces are those of its calculated antiferromagnetic order at 0 K.", "The dispersion's lines are in the reciprocal axes of the conventional cell, and run from Γ up to the wave that doubles the primitive cell. A point with * is interpolated, which is least sure for the lowest branches, and can make a real mode imaginary, or an imaginary one real. At ζ = 0 the longitudinal modes have their shift for that direction.", "The remaining notes are on the crystal's structure and ground state.", "Without a U, the gap in r²SCAN of a compound with moments on an open d shell can be several times too narrow."]}, "run_times": {"this_property": ["r²SCAN single point, 217 runs (spin-polarised): from 19 s (32 atoms, 32 k-points) to 71 s (64 atoms, 16 k-points) on 16 vCPUs, summing to 2.4 h.", "PBEsol+U single point (32 atoms, 16 k-points, spin-polarised): 37 s on 4 vCPUs (AMD EPYC).", "PBEsol+U single point (32 atoms, 60 k-points, spin-polarised): 23 s on 16 vCPUs (AMD EPYC).", "PBEsol+U relaxation (32 atoms, 16 k-points, spin-polarised, 5 steps): 22 s on 16 vCPUs (AMD EPYC).", "PBEsol+U single point with band energies, 2 runs (32 atoms, 60 k-points, spin-polarised): 27 s (bands at 5 k-points) and 90 s (bands at 52 k-points) on 16 vCPUs (AMD EPYC).", "PBEsol+U DFPT permittivity and Born charges with their ground state (32 atoms, 3×3×3 k-mesh, further k-points of its own for the field's response, spin-polarised): 97 s on 16 vCPUs (AMD EPYC).", "phonopy, phonon spectrum and thermal properties from given force constants (16 atoms): 3 s on 4 vCPUs (AMD EPYC).", "phonopy, phonon spectrum and thermal properties from given force constants (16 atoms): 24 s on 1 vCPU (Intel Xeon).", "phonopy, phonon density of states from given force constants (16 atoms): 6 s on 1 vCPU (Intel Xeon).", "phonopy, phonon dispersion from given force constants (16 atoms): 1 s on 1 vCPU (Intel Xeon).", "Together these used 39 vCPU-hours."]}}